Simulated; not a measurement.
{"formula": "YOF", "space_group": "R-3m", "property": "point defect", "of": {"defect": "Mn on Y's site"}, "method": {"name": "r²SCAN supercell at one k-point, searched from several starting structures in PBEsol, corrected for its size, and set against HSE06's band edges", "program": "VASP 6.6.1, with our DFT code for the band edges and the permittivity, and pydefect 0.10.1 for the correction", "known_error": "Twenty-nine levels of Ti to Cu, nearly all in tetrahedral semiconductors, were 0.2 eV from measured ones on average, but both in gaps of over 3.5 eV were 0.8 too high; formation energies were 0.5 eV off for Schottky and Frenkel pairs, nearly all in halides, and a like calculation of neutral oxygen vacancies was 0.8 eV off."}, "notes": ["Charges from +4 to −2 were calculated, in a supercell of 66 atoms whose images lie 10.0 Å apart. There, at one mean-value k-point, away from Γ, VASP relaxed 51 defect structures with PBEsol, and then, with r²SCAN, the best at each charge that the defect held. A relaxation stops, often at its first step in the second functional, once it is predicted to gain under 4 meV more in the first or 8 meV in the second, and that gain is counted. One that runs out of steps may have up to 50 meV left. The size correction (after Kumagai and Oba) uses a static permittivity of 11.7 to 12.5 by axis.", "The remaining notes are on the crystal's structure and ground state.", "The gap in r²SCAN is typically 20 to 30% too narrow, by our tests."], "caution": "Some of these results are doubtful; see the notes after them.", "values": {"stable_charges": null, "transition_levels": null, "formation_energy_with_fermi_level_at_valence_band_top_eV": null, "formation_energy_with_fermi_level_in_mid_gap_eV": null}, "structure": {"cell": {"a": 3.797, "c": 18.905}, "sites": [["Y", "6c", 0, 0, 0.2415], ["O", "6c", 0, 0, 0.1213], ["F", "6c", 0, 0, 0.3696]], "relaxed_in": "r²SCAN", "starting_structure": "a measured one from the Crystallography Open Database"}, "ground_state": {"method": "r²SCAN", "program": "our DFT code", "energy_above_hull_meV_per_atom": 0, "magnetic_order": "none"}, "notes_on_the_results": {"notes": ["The band edges are HSE06's, by our DFT code, 6.6 eV apart. Aligned by the mean electrostatic potential, HSE06's valence-band top lies 0.75 eV below r²SCAN's, and its conduction-band bottom 0.39 eV above r²SCAN's, whose gap is 5.50 eV with the supercell's settings. Unless it is said below, a deep level stays put while those edges move, so its depth changes by that edge's shift.", "The defect's levels aren't settled, since at a charge of +4 a run didn't finish or didn't settle.", "The study goes on without counting those runs of the defect, so none of the numbers below is settled. That leaves no calculated state at a charge of +4, though one there may be stable. It may lie far lower, so any formation energy below may be far too high, and any charge beyond those that were calculated is a guess. As the Fermi level rises through the gap, the defect's charge goes from +3 to +2, then +1, then 0, then −1, then −2. (+3/+2) lies 0.11 eV above the valence-band top and 6.53 eV below the conduction-band bottom. (+2/+1) lies 1.79 eV above the valence-band top and 4.85 eV below the conduction-band bottom. (+1/0) lies 2.15 eV above the valence-band top and 4.49 eV below the conduction-band bottom. (0/−1) lies 2.82 eV above the valence-band top and 3.82 eV below the conduction-band bottom. (−1/−2) lies 6.31 eV above the valence-band top and 0.33 eV below the conduction-band bottom.", "At a charge of +3, with one unpaired electron and 73% of the atoms' spin on one Mn, it has 4 O at 1.64 to 1.71 Å, where Y had 4 O at 2.26 Å and 4 F at 2.43 Å, and lies 0.8 Å off the site. At a charge of +2, with two unpaired electrons and 92% of the atoms' spin on one Mn, it has 4 O at 1.69 to 1.77 Å, where Y had 4 O at 2.26 Å and 4 F at 2.43 Å, and lies 0.7 Å off the site. At a charge of +1, with three unpaired electrons and 92% of the atoms' spin on one Mn, it has 4 O at 1.79 to 1.84 Å, where Y had 4 O at 2.26 Å and 4 F at 2.43 Å, and lies 0.6 Å off the site. At a charge of 0, with four unpaired electrons and 93% of the atoms' spin on one Mn, it has 4 O at 1.81 to 2.03 Å, where Y had 4 O at 2.26 Å and 4 F at 2.43 Å, and lies 0.5 Å off the site. At a charge of −1, with five unpaired electrons and 96% of the atoms' spin on one Mn, it has 4 O at 2.14 to 2.17 Å, where Y had 4 O at 2.26 Å and 4 F at 2.43 Å.", "Formation energy, not settled: 1.13 eV with the Fermi level in mid-gap (−2.42 eV at the valence-band top and −2.52 eV at the conduction-band bottom), under the conditions of growth that favour the defect most, with chemical potentials, counted from the elements at 0 K, of −1.30 eV for Mn and −5.90 eV for Y, in equilibrium with solid Mn₃O₄, solid Y₃O₂F₅ (structure by analogy) and solid YMn₂O₅ from the Materials Project. Where the energy is below zero, the defect would form until it had moved the Fermi level.", "At a charge of 0 the defect can capture an electron from the conduction-band bottom, which frees 3.82 eV. Its luminescence isn't settled, since its levels aren't, so these numbers are only for information. The atoms then move, by 2.7 amu^½ Å in mass-weighted distance, and give 1.67 eV to phonons, so the emission peaks at 2.15 eV. Of that relaxation, 0.46 eV is the correction for the cell's size, mostly for the ions' polarisation beyond it. The motion and its forces are only those within the cell. By the forces that set off that motion, the phonons' mean energy is 71 meV, and so the Huang–Rhys factor is 23. That makes the band 0.81 eV wide at half its height in the cold, and 0.87 eV at 300 K. The two states' parabolas cross 0.69 eV up, which is the classical barrier to capture without light. Any error in HSE06's gap passes into these energies.", "At a charge of +4 and +2 at least one starting structure didn't settle, or rearranged the whole cell, and is left out. Where Mn has a partly filled d or f shell, its levels are less sure, since r²SCAN misplaces such a shell. That near the valence-band top, and at so high a charge, (+3/+2) may not lie in the gap at all, given the error of the correction for the cell's size.", "Places off the site weren't searched at a charge of +4, and so small an ion may lie lower at one. Only the nearest neighbours are listed, so longer bonds may be left out."]}, "run_times": {"this_property": ["Our DFT code, r²SCAN single point (6 atoms, 108 k-points): 3 s on 4 vCPUs (AMD EPYC).", "Our DFT code, HSE06 single point with band energies (6 atoms, 64 k-points, bands at 4 k-points): 24 s on 16 vCPUs (Intel Xeon).", "Our DFT code, r²SCAN single point with band energies (6 atoms, 256 k-points, bands at 4 k-points): 3 s on 4 vCPUs (AMD EPYC).", "Our DFT code, r²SCAN DFPT Γ-point phonons, permittivity and Born charges with their ground state (6 atoms, 108 k-points, 108-point k-mesh for the density and further k-points of its own for the field's response): 9 s on 4 vCPUs (AMD EPYC).", "pydefect, finite-size charge corrections, 44 runs: 1 to 4 s each on 4 vCPUs, summing to 1.7 min.", "Its runs, timed or not, include those on the perfect crystal, and any on an element, but not those behind its hull of competing phases."]}}